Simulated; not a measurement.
{"material": "amorphous Al₀.₇Y₀.₃O₁.₅ on monolayer WSe₂", "family": "amorphous insulators on monolayer channels", "design": {"channel": "WSe2", "host": "Al", "guest": "Y", "share": 0.3, "nitrogen": 0}, "what": "band alignment of amorphous Al₀.₇Y₀.₃O₁.₅ and monolayer WSe₂, as the mean of 14 stacks", "method": "A stack is periodic, with one perfect trigonal prismatic sheet of 12 formula units between the two faces of a film of the insulator. The film was melted and quenched alone by the learned potential PET-MAD, with every mass set to 25 u, and four hydrogens on each face, which extra anions balance (two H₂O in an oxide). Restraints kept it within 21 Å, the anions apart, and each hydrogen on an anion near its face. That potential, with D3's dispersion, laid the sheet on the film and set the stack's height. Then r²SCAN+rVV10 relaxed its atoms for up to about eight steps at Γ, and r²SCAN at one other k-point lined up the sheet and the film's middle by the potentials at their atoms. The insulator's edges are medians over 6 cells of the glass alone, which PET-MAD quenched and r²SCAN relaxed. They are from PBE0 with 1/ε∞ of exact exchange, in one snapshot of PET-MAD's zero-point and 300 K vibrations. The sheet is cut from the 2H crystal, as r²SCAN+rVV10 relaxes that. Its edges are the free sheet's in HSE06, each moved as spin–orbit coupling moves r²SCAN's. The code is our DFT code, but for the crystal, the spin–orbit shifts and the glass's ε∞, which are VASP's. VASP is version 6.6.1, in our patched build r9 for the channel, and our patched build r10 for the permittivity. Stacks and cells of the glass are tested by their structures, with limits of our own, and those that fail are left out of the means. A stack fails if its film flew apart in the melt, if its film is polarised, if it holds a molecule of N₂, or if it partly crystallised. A cell of the glass fails for either of the last two reasons, and also counts as partly crystallised if neighbouring cations' bond-order vectors q₆ overlap by over 0.5 on average. One with a bond between two anions is also run in r²SCAN on 2×2×2 k-points, and fails unless it has a gap of at least 0.5 eV there. Any that fail several tests are counted under only one. The method's own check against measurements was made without these tests. A film counts as polarised if its ions' formal charges, such as −2 for O, add up to a dipole of over 15 e Å, or if its potential varies by over 1 eV with depth. That potential is r²SCAN's at the atoms, less the bulk glass's, averaged over each of six layers 3 Å deep, and without the part that the two surfaces share in the median of this design's films. PET-MAD gives forces in two ways, as the gradient of its energy and by a quicker direct prediction, which needn't agree with it. The glass alone was quenched with the gradient. The stacks, and the glasses in the method's own check against measurements, were quenched with the direct forces. The optical permittivity is from r²SCAN in VASP.", "check_against_measurements": {"summary": "This method failed its check, against 20 barriers for holes by photoemission on MoS₂ and WS₂ of one or more layers. A change of insulator was 1.31 eV off (root mean square), where 0.5 was allowed and predicting no change gives 1.28. The values were 1.0 eV off, and the worst, one each of TiO₂ and ZnO, 2.5 eV. Three changes of channel on silica were 0.95 eV off, against 0.57. Six conduction edges by internal photoemission were from 0.4 eV too low to 1.4 eV too high. These figures are from before hydrogen was tethered to the anions in the melt. The channel's gap, which the barrier for electrons subtracts, is unchecked, as are the density, the permittivity and the bonds.", "properties": {}}, "caveats": ["A stack has a gap if r²SCAN gives it over 0.3 eV at its one k-point. The others are averaged in, and the mean is unsound if they are the majority.", "By our own rule, a cell is partly crystallised if its cations' strongest Bragg peak is over half a perfect crystal's. Glassy ones have 0.15 to 0.4 of it, and some lie between.", "The hybrid's gaps of these glasses can miss those of real films by about 2 eV either way. Silica's is 9.9 eV against a measured 8.9 (Afanas'ev and Stesmans, 2000).", "The quick quench leaves defects in some films, such as molecules of water, or silicon with under four anions."], "caution": "Some of these results are doubtful; see the notes after them.", "percent_of_stacks_with_a_gap": 100.0, "channel_gap_ev": 1.763, "values": {"electron_barrier_ev": 1.909, "hole_barrier_ev": 2.926, "insulator_gap_ev": 6.598, "density_g_cm3": 3.71, "optical_permittivity": 3.046}, "standard_errors_of_sampling": {"electron_barrier_ev": 0.085, "hole_barrier_ev": 0.09, "insulator_gap_ev": 0.047, "density_g_cm3": 0.049, "optical_permittivity": 0.028}, "standard_deviation_between_stacks_ev": 0.287, "with_the_glass_edges_from": {"r2scan": {"electron_barrier_ev": 1.179, "hole_barrier_ev": 1.417}, "hse06": {"electron_barrier_ev": 1.418, "hole_barrier_ev": 2.231}, "dielectric_dependent_pbe0_at_rest": {"electron_barrier_ev": 2.01, "hole_barrier_ev": 3.118}}, "tests_of_the_structures": {"stacks": {"calculated": 16, "passed": 14, "polarised": 2}, "cells_of_the_glass": {"calculated": 6, "passed": 6}}, "estimate_for_four_sheets": {"how": "No such stack was calculated. Four free sheets' edges are placed by the potentials at their outermost sheet's atoms, in the monolayer's line-up. They are from a 6×6 k-mesh, which can widen the gap by about 0.1 eV.", "electron_barrier_ev": 2.025, "hole_barrier_ev": 2.983, "channel_gap_ev": 1.59}, "definitions": "The barrier for holes is the channel's valence edge less the insulator's, and that for electrons is the insulator's conduction edge less the channel's. By our own rule, the glass's valence edge passes over one filled level for every 20 anions, which in oxides usually puts it 0.2 to 0.7 eV under the highest, and with nitrogen can put it further. Its conduction edge passes over up to as many empty levels that are spread over fewer than ten atoms.", "notes_on_the_results": {"caveats": ["The barriers rest on the dipoles of the film's faces, which the potential and the assumed amount of hydrogen set, and the standard errors leave that out. The potential feels no long-range field, and nothing keeps a film unpolarised. So a stack's barriers are for the film's middle, between faces whose own can differ by up to 1 eV in the stacks that count. An insulator that is grown on a sheet may meet it quite differently, and its screening of the sheet's gap isn't included."]}, "run_times": ["r²SCAN and HSE06 on the channel in our DFT code, 2 runs (3 to 12 atoms): 24 to 45 s each on 16 vCPUs (AMD EPYC, Intel Xeon).", "melt and quench of the film with PET-MAD, 16 runs (147 atoms): 1,697 to 2,931 s each on 4 vCPUs (AMD EPYC).", "relaxation of the sheet on the film with PET-MAD and D3, 16 runs (183 atoms): 533 to 839 s each on 4 vCPUs (AMD EPYC).", "r²SCAN+rVV10 relaxation of the stack in our DFT code, 16 runs (183 atoms): 62 to 148 s each on 16 vCPUs (AMD EPYC, Intel Xeon).", "melt, quench and vibrations of the glass with PET-MAD, on its energy's gradient, 6 runs (115 atoms): 2,266 to 3,329 s each on 4 vCPUs (AMD EPYC, Intel Xeon).", "r²SCAN relaxation of the glass in our DFT code, 6 runs (115 atoms): 130 to 375 s each on 16 vCPUs (Intel Xeon).", "levels of the glass in our DFT code, once with HSE06 and twice with dielectric-dependent PBE0, 6 runs (115 atoms): 246 to 623 s each on 16 vCPUs (Intel Xeon)."]}